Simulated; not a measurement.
{"formula": "Co5RhS8", "space_group": "F-43m", "property": "piezoelectric response", "method": {"name": "PBEsol+U (U = 3.32 eV on Co and 3.5 eV on Rh), from the Berry phases and stresses of strained cells, the Born charges and the vibrations at Γ, at 0 K, in its magnetic order", "program": "dft", "known_error": "In our tests of r²SCAN on three crystals like wurtzite, d₃₃ was 2 to 20% from the measured one, and a soft crystal's coefficients, or those whose electrons' and atoms' parts largely cancel, can be much further off; none of those tests was on a magnet or was in PBEsol+U."}, "notes": ["The coefficients are the independent ones of one domain, in Voigt's notation, with x along a and y in the plane of a and b. e is for a held strain, and d for a free crystal. Both change sign in the inverted crystal.", "The remaining notes are on the crystal's structure and ground state.", "r²SCAN's large moments can open a gap in a chalcogenide or pnictide of Fe, Co or Ni that is really a metal, as FeSe is, though a real gap may also be over twice as wide.", "r²SCAN can choose the wrong magnetic order, or give one to a crystal that really has none."], "caution": "Some of these results are doubtful; see the notes after them.", "structure": {"cell": {"a": 9.457}, "sites": [["Co", "4a", 0, 0, 0], ["Co", "16e", 0.625, 0.625, 0.625], ["Rh", "4c", 0.25, 0.25, 0.25], ["S", "16e", 0.3887, 0.3887, 0.3887], ["S", "16e", 0.864, 0.864, 0.864]], "relaxed_in": "r²SCAN", "starting_structure": "a calculated one from the Alexandria database"}, "values": {"largest_longitudinal_e_C_per_m2": null, "largest_longitudinal_d_pC_per_N": null, "largest_shear_d_pC_per_N": null, "size_of_hydrostatic_d_pC_per_N": null, "largest_longitudinal_g_mV_m_per_N": null, "largest_thickness_coupling_k2_percent": null, "largest_shear_thickness_coupling_k2_percent": null, "largest_clamped_film_e31f_C_per_m2": null, "largest_harvesting_figure_GPa": null, "e_C_per_m2": null, "d_pC_per_N": null}, "ground_state": {"method": "r²SCAN", "program": "dft", "energy_above_hull_meV_per_atom": 57, "magnetic_order": "ferrimagnetic"}, "notes_on_the_results": {"notes": ["Those differ slightly, which adds to the error of any difference between the runs, and can by itself fail a check.", "In r²SCAN the gap is under 0.3 eV, so the crystal was relaxed again in PBEsol+U, with a U of 3.32 eV on Co and 3.5 eV on Rh. These results are for that crystal, and the structure that is given is the one from which it began. The new cell is 1.4% smaller, and its gap on the k-mesh is 0.08 eV. Part of any difference from a crystal whose values are in another functional is then the functional's.", "The numbers that follow are only as calculated, and are too unsure to count as results. In PBEsol+U the gap is only 0.07 eV, under our limit of 0.1 eV, below which the response to a field may not be converged.", "Piezoelectric stress coefficient: e₁₄ = 0.09 C/m². Strain coefficient, for a free crystal, as calculated but too unsure to count: d₁₄ = 1.6 pC/N.", "Elastic constants, with the atoms free and no field: C₁₁ = 187, C₁₂ = 77.8 and C₄₄ = 53.6 GPa.", "The longitudinal e is largest in size along [111], at +0.10 C/m². Of that, +0.08 comes from the electrons with the atoms held, and +0.02 from the atoms' shifts.", "A plate's most nearly longitudinal thickness vibration has a coupling k² of under 0.1%, however the plate is cut. A shear thickness vibration's k² is under 0.1% in any cut.", "In a film that its substrate holds in the plane, the transverse coefficient e₃₁,f, which is the charge on its faces for a stretch in the plane, is up to 0.10 C/m² in size, with the film's normal along (x, y, z) = (0.44, 0.44, 0.78). With that normal, e₃₁,f is −0.10 C/m² for a stretch along (x, y, z) = (0.71, −0.71, 0.00), against −0.05 for one across that. Of the −0.10, −0.09 comes from the electrons with the atoms held, and −0.01 from the atoms' shifts. The harvesting figure e₃₁,f²/ε is under 0.1 GPa.", "In size, the largest longitudinal d is 0.9 pC/N, along [111]. The largest voltage coefficient g of a plate with electrodes on its faces, which is d over the free crystal's permittivity, both along its normal, is 2.5 mV m/N, along [111]. The largest shear coefficient of any cut is 1.6 pC/N in size, with the field along [001], and the shear in the plane normal to the field. The crystal isn't polar, so an equal pressure on all sides gives no polarisation.", "A run warned that its k-mesh is coarse for the Berry phase, since the states at two neighbouring points overlap by only 0.75. So e and the figures that follow from it may be off, by an amount that we haven't tested."]}, "run_times": {"this_property": ["r²SCAN+U single point, 13 runs (14 atoms, spin-polarised): from 8 s (3×3×3 k-mesh, light settings) to 40 s (4×4×4 k-mesh) on 4 vCPUs (AMD EPYC), summing to 4.2 min.", "r²SCAN+U search for the lowest filling of the orbitals, 2 runs (14 atoms, 16 k-points, spin-polarised, light settings): 10 to 26 s each on 4 vCPUs (AMD EPYC).", "r²SCAN+U relaxation (14 atoms, 5×5×5 k-mesh, spin-polarised, 5 steps): 10 s on 16 vCPUs (AMD EPYC).", "PBEsol+U single point, 9 runs (14 atoms, spin-polarised): from 5 s (3×3×3 k-mesh, light settings) to 16 s (432 k-points) on 4 vCPUs (AMD EPYC), summing to 77 s.", "PBEsol+U search for the lowest filling of the orbitals, 2 runs (14 atoms, 16 k-points, spin-polarised, light settings): 5 to 10 s each on 4 vCPUs (AMD EPYC).", "PBEsol+U relaxation (14 atoms, 6×6×6 k-mesh, spin-polarised, 4 steps): 23 s on 16 vCPUs (Intel Xeon).", "PBEsol+U single point with band energies (14 atoms, 432 k-points, bands at 46 k-points, spin-polarised): 16 s on 16 vCPUs (Intel Xeon).", "PBEsol+U single point with band energies (14 atoms, 432 k-points, bands at 17 k-points, spin-polarised): 25 s on 4 vCPUs (AMD EPYC).", "PBEsol+U DFPT Γ-point phonons, permittivity and Born charges with their ground state (14 atoms, 6×6×6 k-mesh, further k-points of its own for the field's response, spin-polarised): 2.1 min on 16 vCPUs (AMD EPYC).", "PBEsol+U single point with Berry-phase polarisation (14 atoms, 7×7×7 k-mesh, spin-polarised): 20 s on 4 vCPUs (AMD EPYC).", "PBEsol+U single point with Berry-phase polarisation, 2 runs (14 atoms, 7×7×7 k-mesh, spin-polarised): 87 to 92 s each on 16 vCPUs (AMD EPYC).", "Together these used 2.1 vCPU-hours."]}}